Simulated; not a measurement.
{"formula": "FeRh3", "space_group": "P6_3/mmc", "property": "orbital make-up of the electronic states", "method": {"name": "r²SCAN, with Löwdin's projections of the states", "program": "our DFT code", "known_error": "In our tests on 61 crystals, our DFT code and VASP agreed within 0.05 eV on a centre and 1 point on a share nine times in ten, but another choice of orbitals often changes a share by 10 to 60% of itself, and typically moves a centre by 0.1 eV, or by 0.3 for an early metal's d and 0.7 for a metal's p."}, "notes": ["Our DFT code projects the states on free atoms' orbitals, made orthogonal by Löwdin's method, and our own script averages over energy, so counts and shares are approximate.", "A shell's centre is the mean energy of the middle 80% of its filled states, over all its element's atoms, and its marks are the means around their 10% and 90% points. Its count includes its share of the bonds, so a formally empty shell has one too.", "Energies are from the Fermi level, and states are counted down to −12 eV. A shell may have gaps between its marks, so its centre is a mean and needn't be a level. Weight in a distant band can pull a mark far out, and the centre too.", "Densities of states are of both spins, and are converged to about 5%, except beside narrow peaks and in dips. Those at the Fermi level are averaged over about 0.1 eV, so beside a steep edge they take in its tail.", "The rest of the states lies in shells that aren't named, such as most elements' outer s, or in no orbital, as between the atoms. Most metals' empty p shells aren't projected on, so their neighbours' counts and shares take in part of that weight.", "The remaining notes are on the crystal's structure and ground state.", "r²SCAN puts the magnetic metals Cr, Fe and Co too low in energy beside many of their compounds, so one that has been made can seem unstable, most of all where that element is among its competing phases.", "r²SCAN can give a metal moments that are too large, or that the real one lacks, and can choose the wrong order."], "structure": {"cell": {"a": 5.366, "c": 4.317}, "sites": [["Fe", "2c", "1/3", "2/3", 0.25], ["Rh", "6h", 0.832, 0.664, 0.25]], "relaxed_in": "r²SCAN", "starting_structure": "a calculated one from the Materials Project"}, "values": {"filled_shells": {"Fe 3d": {"electrons_per_atom": 6.4, "centre_eV": -3.62, "lower_mark_eV": -5.5, "upper_mark_eV": -1.0}, "Rh 4d": {"electrons_per_atom": 8.3, "centre_eV": -2.95, "lower_mark_eV": -5.3, "upper_mark_eV": -0.6}}, "states_at_the_fermi_level_per_eV_per_atom": 0.7, "mean_states_per_eV_per_atom_in_ranges_from_the_fermi_level": {"−1.5 to 0 eV": 1.28, "−0.3 to 0 eV": 0.88, "0 to 0.3 eV": 0.76, "0 to 1.5 eV": 1.08}, "shares_at_the_fermi_level_percent": {"Rh 4d": 74, "Fe 3d": 14, "the rest": 12}, "states_at_the_fermi_level_per_eV_per_atom_of_its_element": {"Fe 3d": 0.4, "Rh 4d": 0.69}}, "ground_state": {"method": "r²SCAN", "program": "our DFT code", "energy_above_hull_meV_per_atom": 20, "magnetic_order": "antiferromagnetic"}, "notes_on_the_results": {"notes": ["Within 1.5 eV of the Fermi level the density of states, per eV and atom and averaged over about 0.1 eV, is highest (1.52) at −0.55 eV. Within 1.5 eV of the Fermi level it is lowest (0.69) at +0.05 eV."]}, "run_times": {"this_property": ["Our DFT code, r²SCAN single point with density of states (32 atoms, 128 k-points, 630-point k-mesh for the density of states, spin-polarised): 5.2 min on 16 vCPUs (AMD EPYC)."]}}